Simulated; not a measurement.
{"formula": "C8H4O4Zn", "space_group": "P2_1/c", "property": "Bader charges", "method": {"name": "r²SCAN+rVV10, with Bader's analysis of the density", "program": "our DFT code", "known_error": "In our tests on over 100 crystals, our DFT code's and VASP's mean charges of an element differed by 0.01 e in the median, and by about 0.3 e at most, in perchlorates, where our DFT code's match a calculation with all the electrons."}, "notes": ["Sites are numbered by element in the order of the structure's list, and are given only where an element's atoms differ by 0.05 e or more.", "A Bader charge is not an oxidation state: in a salt it's usually smaller, and in an alloy it also counts how the atoms share the space.", "Our own script averages the atoms' charges, and gives any maximum of the density on a bond between two like atoms of a non-metal or metalloid to those atoms.", "The remaining notes are on the crystal's structure and ground state.", "The gap in r²SCAN+rVV10 is typically 20 to 30% too narrow, by our tests."], "structure": {"cell": {"a": 10.424, "b": 5.226, "c": 13.72, "beta": 109.76}, "sites": [["Zn", "4e", 0.0561, 0.0395, 0.3767], ["H", "4e", 0.307, 0.5536, 0.4637], ["H", "4e", 0.3636, -0.0206, 0.7622], ["H", "4e", 0.4868, 0.217, 0.508], ["H", "4e", 0.5151, 0.5667, 0.1585], ["C", "4e", 0.1346, 0.6684, 0.5605], ["C", "4e", 0.1694, 0.1781, 0.2425], ["C", "4e", 0.2375, 0.0408, 0.0887], ["C", "4e", 0.2527, 0.203, 0.1732], ["C", "4e", 0.3218, 0.0728, 0.0293], ["C", "4e", 0.3522, 0.1065, 0.6972], ["C", "4e", 0.4213, 0.2393, 0.5541], ["C", "4e", 0.4367, 0.0793, 0.6383], ["O", "4e", 0.045, 0.6661, 0.6041], ["O", "4e", 0.066, 0.1821, 0.7291], ["O", "4e", 0.1456, 0.6659, 0.9978], ["O", "4e", 0.2098, 0.4695, 0.8196]], "relaxed_in": "r²SCAN+rVV10", "starting_structure": "a measured one from the Crystallography Open Database"}, "values": {"mean_charges_e": {"Zn": 1.42, "H": 0.07, "C": 0.41, "O": -1.26}, "charges_of_unlike_sites_e": {"C1": 1.73, "C2": 1.73, "C3": 0.0, "C4": -0.04, "C5": -0.03, "C6": -0.02, "C7": -0.02, "C8": -0.03, "O1": -1.25, "O2": -1.27, "O3": -1.29, "O4": -1.23}, "mean_basin_volumes_Å3": {"Zn": 10.6, "H": 6.8, "C": 9.2, "O": 15.8}}, "ground_state": {"method": "r²SCAN+rVV10", "program": "our DFT code", "energy_above_hull_meV_per_atom": 192, "magnetic_order": "none"}, "run_times": {"this_property": ["Our DFT code, r²SCAN+rVV10 single point with Bader charges (68 atoms, 60 k-points): 62 s on 16 vCPUs (AMD EPYC)."]}}